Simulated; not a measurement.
{"formula": "Na2BiSbS4", "space_group": "P2/m", "property": "orbital make-up of the electronic states", "method": {"name": "r²SCAN, with Löwdin's projections of the states", "program": "our DFT code", "known_error": "In our tests on 61 crystals, our DFT code and VASP agreed within 0.05 eV on a centre and 1 point on a share nine times in ten, but another choice of orbitals often changes a share by 10 to 60% of itself, and typically moves a centre by 0.1 eV, or by 0.3 for an early metal's d and 0.7 for a metal's p."}, "notes": ["Our DFT code projects the states on free atoms' orbitals, made orthogonal by Löwdin's method, and our own script averages over energy, so counts and shares are approximate.", "A shell's centre is the mean energy of the middle 80% of its filled states, over all its element's atoms, and its marks are the means around their 10% and 90% points. Its count includes its share of the bonds, so a formally empty shell has one too.", "Energies are from the valence-band top, and states are counted down to −17 eV. A shell may have gaps between its marks, so its centre is a mean and needn't be a level. Weight in a distant band can pull a mark far out, and the centre too.", "The shares of the highest filled and the lowest empty state are means over any states that are degenerate with them. Those within 0.3 eV can differ, since a flatter band nearby can outweigh that state.", "The rest of the states lies in shells that aren't named, such as most elements' outer s, or in no orbital, as between the atoms. Most metals' empty p shells aren't projected on, so their neighbours' counts and shares take in part of that weight.", "These states are calculated without spin–orbit coupling, which would split Bi 6p and Sb 5p.", "The remaining notes are on the crystal's structure and ground state.", "Without spin–orbit coupling, the gap in r²SCAN of a compound of Pb, Bi or Po can be far wider than the real one, as it is in PbTe and Bi₂Te₃.", "With spin–orbit coupling a gap in r²SCAN is usually too narrow, so it needn't be nearer the real one than the gap without."], "structure": {"cell": {"a": 6.934, "b": 4.004, "c": 7.12, "beta": 108.96}, "sites": [["Na", "1a", 0, 0, 0], ["Na", "1e", 0.5, 0.5, 0], ["Bi", "1f", 0, 0.5, 0.5], ["Sb", "1g", 0.5, 0, 0.5], ["S", "2m", 0.2512, 0, 0.7377], ["S", "2n", 0.2602, 0.5, 0.2653]], "relaxed_in": "r²SCAN", "starting_structure": "a calculated one from the Alexandria database"}, "values": {"filled_shells": {"Bi 6s": {"electrons_per_atom": 2.0, "centre_eV": -9.97, "lower_mark_eV": -13.7, "upper_mark_eV": -2.4}, "Bi 6p": {"electrons_per_atom": 2.1, "centre_eV": null, "lower_mark_eV": null, "upper_mark_eV": -2.4}, "Sb 5s": {"electrons_per_atom": 2.0, "centre_eV": -7.72, "lower_mark_eV": -12.4, "upper_mark_eV": -0.3}, "Sb 5p": {"electrons_per_atom": 2.2, "centre_eV": null, "lower_mark_eV": null, "upper_mark_eV": -2.6}, "S 3p": {"electrons_per_atom": 4.9, "centre_eV": -2.35, "lower_mark_eV": -4.7, "upper_mark_eV": -0.7}}, "shares_within_0.3_eV_of_the_valence_band_top_percent": {"S 3p": 77, "Sb 5s": 18, "Bi 6s": 1, "Bi 6p": 1, "the rest": 3}, "shares_within_0.3_eV_of_the_conduction_band_bottom_percent": {"Sb 5p": 37, "Bi 6p": 29, "S 3p": 9, "the rest": 24}, "shares_of_the_highest_filled_state_percent": {"S 3p": 78, "Sb 5s": 19, "Bi 6p": 1, "the rest": 2}, "shares_of_the_lowest_empty_state_percent": {"Sb 5p": 39, "Bi 6p": 29, "S 3p": 1, "the rest": 31}}, "ground_state": {"method": "r²SCAN", "program": "our DFT code", "energy_above_hull_meV_per_atom": 34, "magnetic_order": "none"}, "notes_on_the_results": {"notes": ["Part of Bi 6p lies far down, among the s bands, which pull its lower mark down to −12.4 eV, and can pull its centre too, which comes out at −4.53 eV, so neither is given as a value.", "Part of Sb 5p lies far down, among the s bands, which pull its lower mark down to −12.0 eV, and can pull its centre too, which comes out at −4.56 eV, so neither is given as a value."]}, "run_times": {"this_property": ["Our DFT code, r²SCAN single point with density of states (8 atoms, 96 k-points, 1,134-point k-mesh for the density of states): 11 s on 16 vCPUs (AMD EPYC)."]}}